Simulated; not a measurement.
{"formula": "KLiBaZnF6", "space_group": "F-43m", "property": "spin–orbit splittings at the band edges", "method": {"name": "r²SCAN with spin–orbit coupling", "program": "dft", "known_error": "In our tests on 11 semiconductors with no atom heavier than tellurium, r²SCAN's split-off energies were typically 5% under the measured ones (in Carrier and Wei, arXiv:cond-mat/0403409), while its gaps are usually too narrow, and its spin splittings have had only one test against measurement (Sakano et al., arXiv:1205.3005)."}, "notes": ["The bands, and so the gap, were made self-consistent with spin–orbit coupling, with no atom moved.", "The remaining notes are on the crystal's structure and ground state.", "The gap of a halide in r²SCAN is typically 25 to 35% too narrow, by our tests."], "caution": "The crystal's structure or ground state is in some doubt; see the notes after the results.", "structure": {"cell": {"a": 8.047}, "sites": [["K", "4a", 0, 0, 0], ["Li", "4c", 0.25, 0.25, 0.25], ["Ba", "4b", 0.5, 0.5, 0.5], ["Zn", "4d", 0.75, 0.75, 0.75], ["F", "24g", 0.4997, 0.25, 0.25]], "relaxed_in": "r²SCAN", "starting_structure": "a calculated one from the Materials Project"}, "values": {"r²SCAN_gap_without_the_coupling_eV": 6.67, "r²SCAN_gap_with_the_coupling_eV": 6.66, "valence_top_at": "Γ", "conduction_bottom_at": "Γ", "valence_spin_splitting_meV": 0, "conduction_spin_splitting_meV": 0, "conduction_spin_splitting_coefficient_α_eV_Å": "under 0.05"}, "ground_state": {"method": "r²SCAN", "program": "dft", "energy_above_hull_meV_per_atom": 0, "magnetic_order": "none"}, "notes_on_the_results": {"notes": ["Without the coupling, neither edge is a threefold level that lies clear of the other bands, so no split-off energy is given.", "Spins at the valence edge: the band's two branches lie within 1 meV of each other. At Γ the level is fourfold, or nearly, so no one linear coefficient describes it.", "Spins at the conduction edge: the band's two branches lie within 1 meV of each other. Near Γ they have no splitting that is linear in k, or one with a coefficient under 0.05 eV Å.", "The remaining notes are on the crystal's structure and ground state.", "Learned potentials relaxed some other structures of this formula and put them higher, and DFT didn't calculate them, so one may still be lower."]}, "run_times": {"this_property": ["r²SCAN+SOC single point with band energies (10 atoms, 4×4×4 k-mesh, with a search for the band edges over many further k-points): 10 s on 16 vCPUs (AMD EPYC)."]}}